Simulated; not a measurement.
{"formula": "CsTlGeBr2Cl2", "space_group": "I4mm", "property": "Bader charges", "method": {"name": "r²SCAN+rVV10, with Bader's analysis of the density", "program": "our DFT code", "known_error": "In our tests on over 100 crystals, our DFT code's and VASP's mean charges of an element differed by 0.01 e in the median, and by about 0.3 e at most, in perchlorates, where our DFT code's match a calculation with all the electrons."}, "notes": ["Sites are numbered by element in the order of the structure's list, and are given only where an element's atoms differ by 0.05 e or more.", "A Bader charge is not an oxidation state: in a salt it's usually smaller, and in an alloy it also counts how the atoms share the space.", "Our own script averages the atoms' charges, and gives any maximum of the density on a bond between two like atoms of a non-metal or metalloid to those atoms.", "The values leave out spin–orbit coupling.", "The remaining notes are on the crystal's structure and ground state.", "Without spin–orbit coupling, the gap in r²SCAN+rVV10 of a halide of Tl or Pb is typically about 10% too narrow."], "values": {"mean_charges_e": {"Cs": 0.85, "Tl": 0.75, "Ge": 1.11, "Br": -0.68, "Cl": -0.68}, "charges_of_unlike_sites_e": {"Br1": -0.73, "Br2": -0.62}, "mean_basin_volumes_Å3": {"Cs": 37.5, "Tl": 33.7, "Ge": 16.1, "Br": 42.0, "Cl": 28.1}}, "structure": {"cell": {"a": 5.188, "c": 17.107}, "sites": [["Cs", "2a", 0, 0, 0], ["Tl", "2a", 0, 0, 0.277], ["Ge", "2a", 0, 0, 0.642], ["Br", "2a", 0, 0, 0.4619], ["Br", "2a", 0, 0, 0.7952], ["Cl", "4b", 0, 0.5, 0.1429]], "relaxed_in": "r²SCAN+rVV10", "starting_structure": "a calculated one from the Open Quantum Materials Database"}, "ground_state": {"method": "r²SCAN+rVV10", "program": "our DFT code", "energy_above_hull_meV_per_atom": 42, "magnetic_order": "none"}, "run_times": {"this_property": ["Our DFT code, r²SCAN+rVV10 single point with Bader charges (7 atoms, 147 k-points): 33 s on 4 vCPUs (Intel Xeon)."]}}